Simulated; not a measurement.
{"material": "amorphous Ta₇₁Nb₂₁La₈ oxide", "family": "optical oxide films and glasses", "design": {"base": "Ta", "second": "Nb", "second_percent": 21, "third": "La", "third_percent": 8, "fourth": null, "fourth_percent": 0}, "nominal_atomic_percent": {"La": 2.34, "Nb": 6.14, "O": 70.76, "Ta": 20.76}, "method": "One cell of this glass, which learned potentials quenched from the melt and DFT then relaxed. One cell's values scatter about the glass's. Springs kept the hot anions from pairing. So fast a quench leaves more disorder than a real glass has, and the composition may really crystallise or unmix. VASP then calculated the cells in r²SCAN+rVV10 at one k-point, without spin. A cell counts as relaxed if no force is over 0.15 eV/Å. A learned potential proposes how the ions follow a strain or a field, and directions in which it slides are pinned. That can leave one cell's modulus a fifth too high. The moduli are Voigt's averages, an upper bound. Neighbours are counted within 1.32 times the cation's usual distance to its three nearest anions, and their means are over the cations. The mean bond length averages each kind of bond's median. The formation energy is from the elements' crystals and molecules, whose runs had their own cutoff and k-meshes, with no correction. The electrons' responses are plain r²SCAN's. The spectrum is of independent electrons on a finer mesh, with the empty bands raised by HSE06's shift. Tauc's line is fitted where α is 30,000 to 200,000 per cm, and no gap is given where it ends well below the cells' lowest transitions. The index is at 633 nm, from ε∞ in a finite field, with that spectrum's dispersion.", "check_against_measurements": {"summary": "Against measurements on dense films and bulk glasses of oxides and oxynitrides, this method's mean error, and its root-mean-square error in a change, were: density 1% low and 5% (45 cases); Young's modulus 18% low and 21% (29 cases); index 1% high and 3% (34 cases); dielectric constant κ 3% low and 37% (76 cases); Tauc gap 13% low and 23% (31 cases, and 1 with no value). Over amorphous materials of all sorts, they were 1% high and 2% for 50 bond lengths, and 1% high and 13% for 53 coordination numbers. No formation energy or thermal conductivity was compared.", "properties": {"density": {"bar": "met", "least_change_taken_as_resolved": "12%"}, "Young's modulus": {"bar": "missed, with an error in a change of 21% (23% among films), against a bar of 11% and 64% for predicting no change", "least_change_taken_as_resolved": "26%"}, "refractive index": {"bar": "missed, with an error in a change of 4.1% among films, against a bar of 3.5% and 19% for predicting no change", "least_change_taken_as_resolved": "7%"}, "dielectric constant κ": {"bar": "missed, with an error in a change of 37% (45% among films), against a bar of 15% and 90% for predicting no change", "least_change_taken_as_resolved": "57%"}, "Tauc gap": {"bar": "missed, with an error in a change of 23%, against a bar of 9% and 39% for predicting no change", "least_change_taken_as_resolved": "26%"}, "mean bond length": {"bar": "missed, with an error in a change of 2.7% among films, against a bar of 2% and 22% for predicting no change", "least_change_taken_as_resolved": "4%"}, "mean coordination number": {"bar": "missed, with an error in a change of 13% (15% among films), against a bar of 10% and 69% for predicting no change", "least_change_taken_as_resolved": "17%"}}}, "atoms_in_the_cell": {"La": 3, "Nb": 6, "O": 72, "Ta": 21}, "density_g_per_cm3": 6.862, "mean_coordination": 5.8, "mean_bond_length_angstrom": 2.031, "formation_energy_ev_per_atom": -3.058, "static_dielectric_constant": 21.595, "refractive_index": 2.111, "tauc_gap_ev": 4.467, "electronic_dielectric_constant": 4.269, "hse06_gap_between_levels_at_gamma_ev": 4.26, "failures": ["It gave no elastic constants. They came out unstable, which this method's noise can cause."], "structure_from_the_learned_potential": {"cubic_cell_side_angstrom": 11.407, "positions_angstrom": {"La": [[11.292, 7.525, 6.618], [5.453, 4.723, 4.574], [10.486, 5.906, 2.925]], "Nb": [[10.365, 2.245, 3.61], [10.698, 0.327, 6.917], [2.221, 2.661, 3.144], [1.136, 3.484, 9.372], [7.33, 6.552, 7.022], [5.641, 8.797, 9.001]], "O": [[7.914, 0.84, 9.847], [3.984, 5.965, 0.995], [3.379, 9.204, 5.005], [5.827, 1.19, 0.105], [4.771, 3.135, 6.582], [7.381, 9.699, 8.381], [4.729, 9.026, 7.413], [9.699, 3.692, 2.615], [2.298, 0.717, 10.442], [6.395, 7.119, 8.675], [6.98, 3.537, 11.111], [0.169, 2.02, 6.717], [10.726, 0.421, 4.853], [2.368, 4.087, 10.798], [3.393, 0.502, 6.711], [8.882, 6.24, 10.17], [10.471, 7.034, 0.672], [7.208, 3.131, 8.367], [1.393, 6.693, 2.369], [3.911, 6.563, 3.504], [3.411, 8.58, 2.158], [2.495, 2.717, 8.352], [6.276, 6.979, 3.289], [1.961, 8.707, 7.601], [2.131, 7.026, 5.417], [2.744, 0.768, 3.88], [8.08, 10.885, 0.638], [11.268, 1.4, 2.2], [0.148, 7.365, 8.966], [3.456, 3.532, 4.007], [5.841, 9.206, 1.973], [4.495, 2.443, 9.889], [6.366, 0.388, 2.561], [5.473, 11.186, 4.916], [7.159, 7.921, 5.777], [11.182, 5.458, 5.3], [10.724, 11.307, 11.257], [9.036, 1.21, 7.143], [9.056, 6.792, 7.343], [10.055, 10.769, 8.861], [4.136, 10.981, 0.714], [10.172, 10.351, 2.469], [0.918, 9.157, 3.92], [3.204, 2.162, 1.488], [1.543, 4.15, 2.016], [1.612, 6.758, 10.922], [8.897, 2.075, 0.814], [4.956, 6.457, 6.192], [11.258, 4.616, 10.517], [6.667, 3.652, 2.679], [5.668, 0.984, 8.377], [9.946, 8.111, 4.412], [7.241, 4.759, 6.279], [0.687, 4.575, 7.836], [9.609, 3.952, 7.48], [8.79, 1.117, 3.225], [8.47, 5.467, 1.273], [3.088, 6.635, 8.233], [8.177, 10.099, 4.365], [7.178, 1.881, 5.345], [0.649, 2.975, 4.335], [1.316, 9.62, 10.131], [10.645, 9.853, 6.255], [0.882, 11.346, 7.96], [9.54, 3.102, 5.217], [3.943, 8.513, 9.924], [8.497, 6.1, 4.172], [6.35, 7.164, 0.484], [8.737, 8.765, 10.715], [8.479, 8.035, 2.124], [0.155, 1.975, 9.669], [6.231, 9.945, 10.547]], "Ta": [[7.243, 0.326, 4.186], [10.637, 9.917, 4.215], [11.098, 3.864, 6.327], [8.408, 10.385, 9.756], [4.993, 7.436, 1.978], [6.064, 10.741, 0.93], [6.545, 2.109, 9.835], [2.129, 8.045, 9.376], [3.527, 7.555, 6.656], [3.812, 1.293, 11.4], [7.914, 3.668, 1.359], [0.62, 11.356, 9.805], [9.662, 0.41, 1.273], [4.157, 1.95, 7.762], [8.131, 2.917, 6.729], [3.658, 11.07, 5.079], [8.227, 7.242, 0.397], [2.391, 7.782, 3.544], [7.954, 7.81, 3.99], [10.719, 6.363, 10.371], [2.255, 5.421, 0.733]]}}, "structure_relaxed_by_dft": {"cubic_cell_side_angstrom": 11.277, "positions_angstrom": {"La": [[11.197, 7.469, 6.576], [5.461, 4.645, 4.437], [10.335, 5.851, 2.952]], "Nb": [[10.304, 2.18, 3.633], [10.494, 0.284, 6.859], [2.276, 2.548, 3.263], [1.139, 3.29, 9.428], [7.231, 6.527, 6.888], [5.657, 8.949, 8.686]], "O": [[7.903, 0.956, 9.756], [3.873, 5.738, 0.956], [3.356, 8.969, 4.854], [5.702, 1.357, 0.156], [4.786, 2.958, 6.467], [7.404, 9.771, 8.212], [4.68, 9.057, 7.11], [9.593, 3.627, 2.652], [2.151, 0.955, 10.303], [6.346, 7.222, 8.505], [7.0, 3.62, 10.938], [0.096, 2.001, 6.721], [10.551, 0.401, 4.787], [2.513, 3.615, 10.875], [3.329, 0.367, 6.798], [8.954, 6.054, 10.042], [10.429, 7.113, 0.613], [6.969, 3.119, 8.202], [1.325, 6.498, 2.29], [3.84, 6.431, 3.407], [3.274, 8.397, 1.992], [2.391, 2.712, 8.187], [6.143, 6.947, 3.195], [2.021, 8.647, 7.475], [2.105, 6.847, 5.339], [2.786, 0.665, 3.998], [7.91, 10.81, 0.66], [11.142, 1.373, 2.154], [0.19, 7.406, 8.909], [3.437, 3.489, 4.152], [5.659, 9.082, 1.766], [4.478, 2.607, 9.683], [6.142, 0.36, 2.548], [5.499, 10.958, 4.993], [7.075, 7.956, 5.707], [11.038, 5.367, 5.363], [10.408, 11.014, 11.009], [8.807, 1.14, 6.983], [8.958, 6.716, 7.237], [9.972, 10.693, 8.675], [3.967, 10.989, 0.486], [10.135, 10.195, 2.369], [0.861, 8.958, 3.915], [3.317, 2.107, 1.681], [1.55, 3.977, 2.116], [1.759, 6.66, 10.733], [8.917, 2.109, 0.713], [4.988, 6.402, 6.09], [0.253, 4.616, 10.877], [6.591, 3.587, 2.586], [5.534, 0.834, 8.438], [9.794, 7.938, 4.338], [7.135, 4.706, 6.176], [0.469, 4.554, 8.117], [9.355, 3.881, 7.506], [8.666, 1.086, 3.102], [8.514, 5.42, 1.27], [3.09, 6.55, 8.136], [8.145, 9.957, 4.222], [7.028, 1.942, 5.122], [0.666, 2.871, 4.382], [1.404, 9.577, 10.065], [10.472, 9.706, 6.182], [0.898, 11.217, 7.846], [9.429, 3.087, 5.211], [4.01, 8.585, 9.707], [8.27, 6.014, 4.154], [6.289, 6.975, 0.412], [8.61, 8.646, 10.507], [8.357, 7.95, 2.036], [11.209, 1.948, 9.601], [6.227, 9.978, 10.339]], "Ta": [[7.132, 0.322, 4.09], [10.438, 9.758, 4.143], [10.899, 3.831, 6.458], [8.344, 10.367, 9.732], [4.865, 7.269, 1.827], [5.83, 10.682, 0.839], [6.484, 2.174, 9.748], [2.232, 7.988, 9.283], [3.503, 7.455, 6.522], [3.703, 1.559, 11.238], [7.912, 3.638, 1.334], [0.578, 11.213, 9.67], [9.537, 0.403, 1.25], [4.103, 1.889, 7.718], [7.935, 2.89, 6.591], [3.681, 10.809, 5.177], [8.162, 7.133, 0.314], [2.324, 7.633, 3.446], [7.787, 7.755, 3.894], [10.782, 6.288, 10.296], [2.122, 5.166, 0.715]]}}, "run_times": ["melt and quench on the learned potential PET-MAD-S 1.6 (with VASP's single points, to correct its pressure), 6 runs (96 to 102 atoms): 6,714 to 12,740 s each on 4 vCPUs (AMD EPYC).", "r²SCAN+rVV10 relaxation in VASP, 6 runs (96 to 102 atoms): 1,223 to 3,058 s each on 16 vCPUs (AMD EPYC, Intel Xeon).", "r²SCAN response to a field in VASP, 4 runs (96 to 102 atoms): 2,504 to 6,392 s each on 16 vCPUs (AMD EPYC, Intel Xeon).", "r²SCAN+rVV10 force constants in VASP, 4 runs (96 to 102 atoms): 564 to 1,455 s each on 16 vCPUs (AMD EPYC, Intel Xeon).", "r²SCAN+rVV10 elastic constants in VASP, 5 runs (96 to 102 atoms): 1,290 to 1,812 s each on 16 vCPUs (AMD EPYC, Intel Xeon).", "HSE06 levels in VASP, 4 runs (96 to 102 atoms): 293 to 440 s each on 16 vCPUs (AMD EPYC, Intel Xeon).", "r²SCAN optical spectrum in VASP, 4 runs (96 to 102 atoms): 567 to 1,364 s each on 16 vCPUs (AMD EPYC, Intel Xeon).", "r²SCAN response to a field in VASP (again, by damped steps, as the Born charges had missed their sum rule) (102 atoms): 5,644 s on 16 vCPUs (AMD EPYC).", "r²SCAN+rVV10 elastic constants in VASP, with no result: 1,855 s on 16 vCPUs (AMD EPYC)."]}